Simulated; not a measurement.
{"formula": "Zr8ON2", "space_group": "C2/m", "property": "plasma frequency and Fermi velocity", "method": {"name": "r²SCAN", "program": "The DFT code and BoltzTraP2 26.3.1", "known_error": "In our tests on 28 metals, its plasma frequencies missed the measured ones by 13% in the median and were mostly too high, most of all in the magnets Fe and FeSn, at 1.7 and 2.6 times the measured."}, "notes": ["BoltzTraP2 interpolated the bands from 6188 irreducible k-points. The sums over the Fermi surface are at 300 K, without spin–orbit coupling. The plasma frequency is Drude's, unscreened. All electrons are taken to have one mean free path λ, which isn't calculated. Correlations that make electrons heavier are left out."], "values": {"plasma_frequency_eV": 2.47, "rms_fermi_velocity_1e5_m_per_s": 2.61, "resistivity_times_mean_free_path_1e-16_ohm_m2": 23.3, "lowest_plasma_frequency_eV": 2.31, "highest_plasma_frequency_eV": 2.64, "resistivity_times_mean_free_path_along_best_axis_1e-16_ohm_m2": 21.1, "resistivity_times_mean_free_path_along_worst_axis_1e-16_ohm_m2": 27.2}, "structure": {"cell": {"a": 10.286, "b": 7.688, "c": 4.88, "beta": 91.27}, "sites": [["Zr", "4i", 0.1741, 0, 0.7341], ["Zr", "4i", 0.3904, 0, 0.2469], ["Zr", "8j", 0.1058, 0.2143, 0.2387], ["O", "2a", 0, 0, 0], ["N", "4i", 0.3858, 0, 0.7399]], "relaxed_in": "r²SCAN", "starting_structure": "a calculated one from the Alexandria database"}, "ground_state": {"method": "r²SCAN", "program": "dft", "energy_above_hull_meV_per_atom": 10, "magnetic_order": "none"}, "notes_on_the_results": {"notes": ["The plasma frequency is 2.64 eV at 35° from c, 2.44 along b and 2.31 at 35° from the normal to the bc plane, with a root mean square of 2.47.", "The resistivity times λ is 21.1 × 10⁻¹⁶ Ω m² at 42° from a, 22.4 along b and 27.2 at 42° from the normal to the ab plane, with a harmonic mean of 23.3."]}, "run_times": {"this_property": ["r²SCAN single point with band energies, 13 runs (11 atoms, 240 k-points): from 12 s (bands at 109 k-points) to 39 s (bands at 1,547 k-points) on 16 vCPUs (AMD EPYC), summing to 5.0 min.", "BoltzTraP2, band interpolation and Boltzmann transport, 4 runs (11 atoms, 8 bands): from 3 s (109 irreducible k-points) to 27 s (2,211 irreducible k-points) on 4 vCPUs (AMD EPYC), summing to 39 s.", "BoltzTraP2, band interpolation and Boltzmann transport (11 atoms, 8 bands, 6,188 irreducible k-points): 2.3 min on 32 vCPUs (AMD EPYC).", "Together these used 2.6 vCPU-hours."]}}